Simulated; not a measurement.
{"formula": "EuMgRh", "space_group": "P-62m", "property": "Bader charges", "method": {"name": "r²SCAN, with Bader's analysis of the density", "program": "our DFT code", "known_error": "In our tests on over 100 crystals, our DFT code's and VASP's mean charges of an element differed by 0.01 e in the median, and by about 0.3 e at most, in perchlorates, where our DFT code's match a calculation with all the electrons."}, "notes": ["Sites are numbered by element in the order of the structure's list, and are given only where an element's atoms differ by 0.05 e or more.", "A Bader charge is not an oxidation state: in a salt it's usually smaller, and in an alloy it also counts how the atoms share the space.", "Our own script averages the atoms' charges, and gives any maximum of the density on a bond between two like atoms of a non-metal or metalloid to those atoms.", "Electrons between the atoms, as in an electride, count as an atom's unless the density has a maximum there.", "The remaining notes are on the crystal's structure and ground state.", "r²SCAN puts Eu's filled 4f levels too high, which narrows the gap of a compound of divalent Eu or closes it, and its volume can be 5% too small. It also binds trivalent Eu too weakly, by about 0.6 eV for each Eu atom beyond its usual error, in our test against measurement.", "r²SCAN can choose the wrong magnetic order in a metal."], "caution": "The crystal's structure or ground state is in some doubt; see the notes after the results.", "structure": {"cell": {"a": 7.272, "c": 4.269}, "sites": [["Eu", "3f", 0.4183, 0, 0], ["Mg", "3g", 0.7598, 0, 0.5], ["Rh", "1a", 0, 0, 0], ["Rh", "2d", "1/3", "2/3", 0.5]], "relaxed_in": "r²SCAN", "starting_structure": "a calculated one from the Alexandria database"}, "values": {"mean_charges_e": {"Eu": 1.15, "Mg": 1.36, "Rh": -2.51}, "charges_of_unlike_sites_e": {"Rh1": -3.08, "Rh2": -2.23}, "mean_basin_volumes_Å3": {"Eu": 20.5, "Mg": 7.9, "Rh": 36.7}}, "ground_state": {"method": "r²SCAN", "program": "our DFT code", "energy_above_hull_meV_per_atom": 13, "magnetic_order": "ferromagnetic"}, "notes_on_the_results": {"notes": ["The remaining notes are on the crystal's structure and ground state.", "The crystal lies 13 meV per atom above another structure of this formula, one built by analogy with a form of PrMgRh, in space group Pnma."]}, "run_times": {"this_property": ["Our DFT code, r²SCAN single point with Bader charges (9 atoms, 588 k-points, spin-polarised): 3.9 min on 4 vCPUs (Intel Xeon)."]}}